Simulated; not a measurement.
{"formula": "HfTiAl2", "space_group": "P4/mmm", "property": "orbital make-up of the electronic states", "method": {"name": "r²SCAN, with Löwdin's projections of the states", "program": "our DFT code", "known_error": "In our tests on 61 crystals, our DFT code and VASP agreed within 0.05 eV on a centre and 1 point on a share nine times in ten, but another choice of orbitals often changes a share by 10 to 60% of itself, and typically moves a centre by 0.1 eV, or by 0.3 for an early metal's d and 0.7 for a metal's p."}, "notes": ["Our DFT code projects the states on free atoms' orbitals, made orthogonal by Löwdin's method, and our own script averages over energy, so counts and shares are approximate.", "A shell's centre is the mean energy of the middle 80% of its filled states, over all its element's atoms, and its marks are the means around their 10% and 90% points. Its count includes its share of the bonds, so a formally empty shell has one too.", "Energies are from the Fermi level, and states are counted down to −17 eV. A shell may have gaps between its marks, so its centre is a mean and needn't be a level. Weight in a distant band can pull a mark far out, and the centre too.", "Densities of states are of both spins, and are converged to about 5%, except beside narrow peaks and in dips. Those at the Fermi level are averaged over about 0.1 eV, so beside a steep edge they take in its tail.", "The rest of the states lies in shells that aren't named, such as most elements' outer s, or in no orbital, as between the atoms. Most metals' empty p shells aren't projected on, so their neighbours' counts and shares take in part of that weight.", "These states are calculated without spin–orbit coupling, which would split Hf 5d."], "values": {"filled_shells": {"Hf 5d": {"electrons_per_atom": 3.2, "centre_eV": -2.02, "lower_mark_eV": -5.1, "upper_mark_eV": -0.3}, "Ti 3d": {"electrons_per_atom": 3.0, "centre_eV": -1.32, "lower_mark_eV": -3.8, "upper_mark_eV": -0.2}, "Al 3p": {"electrons_per_atom": 2.3, "centre_eV": -2.95, "lower_mark_eV": -6.5, "upper_mark_eV": -0.8}}, "states_at_the_fermi_level_per_eV_per_atom": 0.75, "mean_states_per_eV_per_atom_in_ranges_from_the_fermi_level": {"−1.5 to 0 eV": 0.71, "−0.3 to 0 eV": 0.91, "0 to 0.3 eV": 0.65, "0 to 1.5 eV": 0.61}, "shares_at_the_fermi_level_percent": {"Ti 3d": 48, "Hf 5d": 29, "Al 3p": 15, "the rest": 8}, "states_at_the_fermi_level_per_eV_per_atom_of_its_element": {"Hf 5d": 0.88, "Ti 3d": 1.44, "Al 3p": 0.22}}, "structure": {"cell": {"a": 2.914, "c": 8.174}, "sites": [["Hf", "1a", 0, 0, 0], ["Ti", "1b", 0, 0, 0.5], ["Al", "2h", 0.5, 0.5, 0.2608]], "relaxed_in": "r²SCAN", "starting_structure": "a calculated one from the Alexandria database"}, "ground_state": {"method": "r²SCAN", "program": "our DFT code", "energy_above_hull_meV_per_atom": 69, "magnetic_order": "none"}, "notes_on_the_results": {"notes": ["Within 1.5 eV of the Fermi level the density of states, per eV and atom and averaged over about 0.1 eV, is highest (0.98) at −0.25 eV. It stays above half of that from −2.88 to +0.72 eV, which reaches beyond those 1.5 eV. Within 1.5 eV of the Fermi level it is lowest (0.46) at +0.80 eV."]}, "run_times": {"this_property": ["Our DFT code, r²SCAN single point with density of states (4 atoms, 720 k-points, 3,872-point k-mesh for the density of states): 24 s on 4 vCPUs (Intel Xeon)."]}}